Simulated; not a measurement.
{"formula": "Cs3RbV2O7", "space_group": "C2/m", "property": "relaxed structure and formation energy", "method": {"name": "r²SCAN", "program": "dft", "known_error": "On oxides and halides in our tests, it missed measured formation enthalpies by 0.07 eV per atom and volumes by 1% on average. Its competing phases and elements may have used any of our builds. Put on one zero, their energies agreed within 0.13 meV per atom in nine of ten, but about one magnetic run in fifty ended in another state."}, "notes": ["A learned potential took the relaxation's first steps, and DFT finished it. No distortion of lower symmetry was looked for, except any that an order of spins or orbitals brings, so the crystal may be unstable against one.", "The hull is built from a list of measured and predicted phases of these elements, in the same method. Most of those were relaxed by a learned potential and then loosely by DFT, which in a few left the potential's cell as it was.", "In our tests the cohesive energies of 22 transition metals missed by 0.4 eV per atom on average, and a compound carries its elements' errors in proportion.", "A label such as Cs1 counts that element's sites, in the structure's order.", "The formation energy is relative to bcc Cs, bcc Rb, bcc V and O₂ molecules.", "In a chromate or an alkali metal's vanadate, the gap in r²SCAN can be too wide, as four were by 15 to 23% in our tests."], "values": {"formation_energy_eV_per_atom": -2.467, "energy_above_hull_meV_per_atom": 7, "cohesive_energy_eV_per_atom": 4.93, "band_gap_eV": 3.91, "gap_is_direct": false, "least_direct_gap_eV": 3.98, "density_g_per_cm3": 4.21, "volume_Å3_per_atom": 21.16, "magnetic_order": "none", "dimensions_of_bonding": 3, "is_polar": false, "nearest_neighbours_Å": {"V–O": 1.68, "Rb–O": 2.9, "Cs–O": 2.93}, "neighbours": {"Cs1": "6 O (4 at 2.93 and 2 at 3.31 Å) [CsO₆ octahedron, uneven bonds, angles 83 to 97°]", "Cs2": "10 O at 3.01 to 3.56 Å", "Rb": "8 O (2 at 2.90, 4 at 3.13 and 2 at 3.32 Å) [distorted RbO₈ hexagonal bipyramid]", "V": "4 O (1 at 1.68, 2 at 1.69 and 1 at 1.82 Å) [VO₄ tetrahedron]", "O1": "2 V at 1.82 Å (180° apart), 2 Cs at 3.30 Å and 2 Rb at 3.32 Å", "O2": "1 V at 1.68 Å, 1 Rb at 2.90 Å and 4 Cs (1 at 3.29, 1 at 3.31 and 2 at 3.56 Å)", "O3": "1 V at 1.69 Å, 4 Cs at 2.93 to 3.43 Å and 1 Rb at 3.13 Å"}, "shortest_distances_of_other_pairs_Å": {"Cs–V": 3.6, "V–V": 3.64, "Cs–Rb": 3.78, "Rb–V": 3.79, "Cs–Cs": 3.96}, "lowest_mixture_of_other_formulas": [{"formula": "Cs4V2O7", "space_group": "C2/m", "share_of_atoms": 0.5, "formation_energy_eV_per_atom": -2.471, "structure_is_by_analogy": true}, {"formula": "Cs2Rb2V2O7", "space_group": "C2/m", "share_of_atoms": 0.5, "formation_energy_eV_per_atom": -2.473, "structure_is_from": "OQMD"}], "energy_above_that_mixture_meV_per_atom": 5}, "structure": {"cell": {"a": 10.878, "b": 6.647, "c": 7.822, "beta": 103.49}, "sites": [["Cs", "2a", 0, 0, 0], ["Cs", "4i", 0.3281, 0, 0.7967], ["Rb", "2c", 0, 0, 0.5], ["V", "4i", 0.3669, 0, 0.3098], ["O", "2d", 0, 0.5, 0.5], ["O", "4i", 0.2267, 0, 0.366], ["O", "8j", 0.1184, 0.2926, 0.8079]], "relaxed_in": "r²SCAN", "before_relaxation": {"source": "a calculated one from the Open Quantum Materials Database", "space_group": "C2/m", "cell": {"a": 10.835, "b": 6.485, "c": 7.653, "beta": 103.95}, "sites": [["Cs", "2a", 0, 0, 0], ["Cs", "4i", 0.3333, 0, 0.7948], ["Rb", "2c", 0, 0, 0.5], ["V", "4i", 0.3617, 0, 0.3064], ["O", "2d", 0, 0.5, 0.5], ["O", "4i", 0.219, 0, 0.3648], ["O", "8j", 0.1257, 0.2861, 0.8175]]}}, "notes_on_the_results": {"notes": ["Through its 4 O, V shares a corner with 1 V (V–O–V 180°). That count leaves out Cs and Rb.", "The crystal lies 7 meV per atom above another structure of this formula, one from OQMD in space group C2/m too but with its atoms arranged differently. That structure has a formation energy of −2.475 eV per atom and 21.1 Å³ per atom, and is listed with 13 atoms in its primitive cell. On its own mesh of k-points, that structure's gap is 4.0 eV in r²SCAN.", "No moments survive from a start with parallel spins.", "The band gap is indirect, from Γ to the zone-boundary point k = (1, 0, 0). The least direct gap lies at Γ. Here k is in the reciprocal axes of the conventional cell."]}, "run_times": {"relaxation_and_ground_state": ["The learned potential PET-OMat, first guess at the structure, which DFT may not use (13 atoms): 11 s on 4 vCPUs (AMD EPYC).", "r²SCAN single point, 2 runs (13 atoms): 12 s (36 k-points, spin-polarised) and 17 s (144 k-points) on 4 vCPUs (Intel Xeon).", "r²SCAN relaxation (13 atoms, 36 k-points, 6 steps): 11 s on 16 vCPUs (Intel Xeon).", "r²SCAN single point with band energies (13 atoms, 36 k-points, bands at 77 k-points): 7 s on 16 vCPUs (Intel Xeon).", "r²SCAN single point with band energies (13 atoms, 36 k-points, bands at 10 k-points): 9 s on 4 vCPUs (Intel Xeon).", "Together these used 8.1 vCPU-minutes."]}}